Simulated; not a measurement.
{"formula": "C8H24N6NiO4", "space_group": "P-1", "property": "relaxed structure and formation energy", "method": {"name": "r²SCAN+rVV10", "program": "dft", "known_error": "On molecular and organic crystals with hydrogen in our tests, none with a Hubbard U, it put 14 formation energies 0.1 eV per atom below their measured enthalpies, and made volumes 5% too small, on average. Its competing phases and elements may have used any of our builds. Put on one zero, their energies agreed within 0.13 meV per atom in nine of ten, but about one magnetic run in fifty ended in another state."}, "notes": ["The hull is built from a list of measured and predicted phases of these elements, in the same method. Most of those were relaxed by a learned potential and then loosely by DFT, which in a few left the potential's cell as it was.", "In our tests the cohesive energies of 22 transition metals missed by 0.4 eV per atom on average, and a compound carries its elements' errors in proportion.", "The formation energy leaves out zero-point energy, which matters with so much hydrogen, and in our tests those of compounds rich in N–H bonds lay 0.06 to 0.19 eV per atom below their measured enthalpies.", "The cohesive energy is relative to free atoms, and not to free molecules.", "An organic compound can lie far above the hull and still keep, since its bonds change only over high barriers.", "The groups are judged by their atoms' distances, and leave out bonds to metals.", "A label such as N1 counts that element's sites, in the structure's order.", "The formation energy is relative to N₂ molecules, H₂ molecules, ferromagnetic fcc Ni, graphite and O₂ molecules.", "Our list of phases has no other structure of this formula, so none was compared.", "Without a U, the gap in r²SCAN+rVV10 of a compound with moments on an open d shell can be several times too narrow.", "r²SCAN+rVV10 can choose the wrong magnetic order, or give one to a crystal that really has none."], "caution": "Some of these results are doubtful; see the notes after them.", "structure": {"cell": {"a": 6.325, "b": 6.824, "c": 8.952, "alpha": 70.84, "beta": 85.11, "gamma": 67.92}, "sites": [["N", "2i", 0.1125, 0.6673, 0.1401], ["N", "2i", 0.2139, 0.9534, 0.8055], ["N", "2i", 0.2547, 0.0385, 0.1098], ["H", "2i", 0.0292, 0.8448, 0.3801], ["H", "2i", 0.0253, 0.4863, 0.3654], ["H", "2i", 0.1353, 0.5521, 0.0855], ["H", "2i", 0.0858, 0.7541, 0.737], ["H", "2i", 0.198, 0.3585, 0.7827], ["H", "2i", 0.2433, 0.1759, 0.5805], ["H", "2i", 0.2665, 0.6405, 0.1863], ["H", "2i", 0.3262, 0.6077, 0.8686], ["H", "2i", 0.3344, 0.8557, 0.5136], ["H", "2i", 0.3707, 0.9439, 0.8361], ["H", "2i", 0.4491, 0.5655, 0.6118], ["H", "2i", 0.4309, 0.2581, 0.3497], ["Ni", "1a", 0, 0, 0], ["C", "2i", 0.0476, 0.3574, 0.7324], ["C", "2i", 0.1186, 0.1603, 0.6718], ["C", "2i", 0.2525, 0.752, 0.7633], ["C", "2i", 0.4093, 0.7286, 0.6261], ["O", "2i", 0.2788, 0.2217, 0.0756], ["O", "2i", 0.3894, 0.8773, 0.2136]], "relaxed_in": "r²SCAN+rVV10", "before_relaxation": {"source": "a measured one from the Crystallography Open Database", "space_group": "P-1", "cell": {"a": 6.531, "b": 6.952, "c": 8.909, "alpha": 73.74, "beta": 85.24, "gamma": 68.97}, "sites": [["N", "2i", 0.1104, 0.6875, 0.1388], ["N", "2i", 0.2124, 0.9474, 0.8059], ["N", "2i", 0.2464, 0.0588, 0.1077], ["H", "2i", 0.0047, 0.8766, 0.369], ["H", "2i", 0.0296, 0.5442, 0.3511], ["H", "2i", 0.1165, 0.5929, 0.0782], ["H", "2i", 0.1252, 0.7366, 0.741], ["H", "2i", 0.1659, 0.3519, 0.7676], ["H", "2i", 0.2244, 0.1439, 0.596], ["H", "2i", 0.2526, 0.6537, 0.1798], ["H", "2i", 0.3245, 0.6304, 0.8565], ["H", "2i", 0.3495, 0.8191, 0.5392], ["H", "2i", 0.349, 0.9511, 0.8317], ["H", "2i", 0.4377, 0.5745, 0.6168], ["H", "2i", 0.4507, 0.2809, 0.3459], ["Ni", "1a", 0, 0, 0], ["C", "2i", 0.0424, 0.3344, 0.7318], ["C", "2i", 0.1172, 0.1353, 0.674], ["C", "2i", 0.2602, 0.7436, 0.7666], ["C", "2i", 0.4134, 0.7111, 0.6316], ["O", "2i", 0.2616, 0.2376, 0.0804], ["O", "2i", 0.3849, 0.9101, 0.1996]]}}, "values": {"formation_energy_eV_per_atom": -0.262, "energy_above_hull_meV_per_atom": 228, "cohesive_energy_eV_per_atom": 4.05, "band_gap_eV": 1.9, "gap_is_direct": false, "least_direct_gap_eV": 1.97, "density_g_per_cm3": 1.61, "volume_Å3_per_atom": 7.86, "magnetic_order": "ferromagnetic", "kind_of_order_is_decided_in_this_method": false, "net_moment_μB_per_formula_unit": 2.0, "covalent_groups_of_non_metals_per_formula_unit": {"C4H12N2": 2, "NO2": 2}, "dimensions_of_bonding": 0, "is_polar": false, "nearest_neighbours_Å": {"N–H": 1.02, "H–C": 1.09, "N–O": 1.25, "N–Ni": 2.07}, "neighbours": {"N1": "2 H at 1.02 Å (108° apart), 1 C at 1.47 Å and 1 Ni at 2.07 Å (C–N–Ni 108°)", "N2": "1 H at 1.02 Å, 2 C at 1.47 Å (C–N–C 113°) and 1 Ni at 2.14 Å", "N3": "2 O at 1.25 Å (117° apart) and 1 Ni at 2.09 Å", "H1, H2, H4, H5, H6, H8, H9, H11 and H12": "1 C at 1.09 to 1.10 Å", "H3, H7 and H10": "1 N at 1.02 Å, facing 1 O at 2.12 to 2.16 Å (N–H···O 129 to 156°)", "Ni": "6 N (2 at 2.07, 2 at 2.09 and 2 at 2.14 Å) [NiN₆ octahedron, angles 83 to 97°]", "C1, C2 and C3": "2 H at 1.09 to 1.10 Å (107 to 109° apart), 1 N at 1.47 Å and 1 C at 1.51 to 1.52 Å (N–C–C 109 to 114°)", "C4": "3 H at 1.09 Å and 1 C at 1.52 Å", "O1 and O2": "1 N at 1.25 Å"}, "lowest_mixture_of_other_formulas": [{"formula": "NH3·H2O", "space_group": "Pbca", "share_of_atoms": 0.488, "formation_energy_eV_per_atom": -0.675}, {"formula": "NH3", "space_group": "P2_13", "share_of_atoms": 0.186, "formation_energy_eV_per_atom": -0.365, "structure_is_from": "the Materials Project"}, {"formula": "C", "share_of_atoms": 0.174}, {"formula": "NH4CH2O2N", "space_group": "Ibam", "share_of_atoms": 0.128, "formation_energy_eV_per_atom": -0.731, "structure_is_from": "the Materials Project"}, {"formula": "Ni", "share_of_atoms": 0.023}], "energy_above_that_mixture_meV_per_atom": 228}, "measured": ["Measured at 296 K: a = 6.531 Å, b = 6.952 Å, c = 8.909 Å, α = 73.74°, β = 85.24° and γ = 68.97° (Acta Crystallographica C, 1999; COD 2009251). The relaxed volume is 6.8% smaller. In the measured cell, the relaxed fractional coordinates put every atom but H within 0.22 Å of its measured place, and every H within 0.40 Å. A measured place of H is often rough, above all where it was found with X-rays, which hardly see H and put it too near the atom that it is bonded to.", "Measured: volume 8.43 Å³/atom (296 K, diffraction)."], "notes_on_the_results": {"notes": ["DFT reaches this structure both by itself and after a learned potential has taken the relaxation's first steps. No distortion of lower symmetry was looked for, except any that an order of spins or orbitals brings, so the crystal may be unstable against one.", "Another state ties with parallel spins, which are shown by convention.", "The lowest orders that were compared lie within 1 meV per magnetic atom of each other, so in this method the crystal would order only below about 10 K, if at all, unless other pairs of spins couple more strongly.", "Its volume ends 7% smaller than in the measured structure from which it began. The calculation leaves out thermal and zero-point expansion.", "The strongest bonds, judged by their lengths, form separate NiC₈O₄N₆H₂₄ groups, and the shortest contact between those is H–O at 2.12 Å. Between atoms other than H it is N–O at 3.05 Å.", "The magnetic order is undecided, since the lowest states are too close to rank with confidence.", "The gap depends on the order: in r²SCAN+rVV10 and on the same k-points, another state, with opposed spins and no net moment, has a gap that is 0.16 eV wider.", "The band gap is indirect, from the zone-boundary point k = (0.5, 0.5, 0) to the zone-boundary point k = (0, 0.5, 0.5). Both edges of the gap belong to the majority spin. The least direct gap within one spin lies at the zone-boundary point k = (0.5, 0.5, 0). Here k is in the reciprocal axes of the conventional cell."]}, "run_times": {"relaxation_and_ground_state": ["The learned potential PET-OMat, first guess at the structure, which DFT may not use (43 atoms): 24 s on 4 vCPUs (Intel Xeon).", "r²SCAN+rVV10 single point, 18 runs: from 6 s (43 atoms, 24 k-points, light settings) to 28 s (43 atoms, 120 k-points, spin-polarised) on 16 vCPUs, summing to 3.2 min.", "r²SCAN+rVV10 relaxation, 6 runs (spin-polarised): from 13 s (43 atoms, 36 k-points, 2 steps) to 48 s (43 atoms, 32 k-points, 14 steps) on 16 vCPUs (AMD EPYC), summing to 3.1 min.", "r²SCAN+rVV10 single point with band energies, 3 runs (43 atoms, 120 k-points, spin-polarised): from 23 s (bands at 15 k-points) to 27 s (bands at 118 k-points) on 16 vCPUs (AMD EPYC), summing to 74 s.", "Together these used 2.0 vCPU-hours."]}}